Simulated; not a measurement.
{"formula": "Ti4Nb2Mn", "space_group": "C2/m", "property": "orbital make-up of the electronic states", "method": {"name": "r²SCAN, with Löwdin's projections of the states", "program": "our DFT code", "known_error": "In our tests on 61 crystals, our DFT code and VASP agreed within 0.05 eV on a centre and 1 point on a share nine times in ten, but another choice of orbitals often changes a share by 10 to 60% of itself, and typically moves a centre by 0.1 eV, or by 0.3 for an early metal's d and 0.7 for a metal's p."}, "notes": ["Our DFT code projects the states on free atoms' orbitals, made orthogonal by Löwdin's method, and our own script averages over energy, so counts and shares are approximate.", "A shell's centre is the mean energy of the middle 80% of its filled states, over all its element's atoms, and its marks are the means around their 10% and 90% points. Its count includes its share of the bonds, so a formally empty shell has one too.", "Energies are from the Fermi level, and states are counted down to −12 eV, or −17 for Ti 3d and Nb 4d. A shell may have gaps between its marks, so its centre is a mean and needn't be a level. Weight in a distant band can pull a mark far out, and the centre too.", "Densities of states are of both spins, and are converged to about 5%, except beside narrow peaks and in dips. Those at the Fermi level are averaged over about 0.1 eV, so beside a steep edge they take in its tail.", "The rest of the states lies in shells that aren't named, such as most elements' outer s, or in no orbital, as between the atoms. Most metals' empty p shells aren't projected on, so their neighbours' counts and shares take in part of that weight."], "caution": "The crystal's structure or ground state is in some doubt; see the notes after the results.", "structure": {"cell": {"a": 10.273, "b": 3.074, "c": 7.341, "beta": 98.87}, "sites": [["Ti", "4i", 0.1369, 0, 0.4469], ["Ti", "4i", 0.3037, 0, 0.8654], ["Nb", "4i", 0.4302, 0, 0.2566], ["Mn", "2a", 0, 0, 0]], "relaxed_in": "r²SCAN", "starting_structure": "a calculated one from the Alexandria database"}, "values": {"filled_shells": {"Ti 3d": {"electrons_per_atom": 2.9, "centre_eV": -1.34, "lower_mark_eV": -2.9, "upper_mark_eV": -0.2}, "Nb 4d": {"electrons_per_atom": 4.5, "centre_eV": -1.88, "lower_mark_eV": -3.3, "upper_mark_eV": -0.5}, "Mn 3d": {"electrons_per_atom": 6.0, "centre_eV": -1.62, "lower_mark_eV": -2.9, "upper_mark_eV": -0.6}}, "states_at_the_fermi_level_per_eV_per_atom": 1.11, "mean_states_per_eV_per_atom_in_ranges_from_the_fermi_level": {"−1.5 to 0 eV": 1.4, "−0.3 to 0 eV": 1.25, "0 to 0.3 eV": 1.07, "0 to 1.5 eV": 1.05}, "shares_at_the_fermi_level_percent": {"Ti 3d": 58, "Nb 4d": 20, "Mn 3d": 7, "the rest": 15}, "states_at_the_fermi_level_per_eV_per_atom_of_its_element": {"Ti 3d": 1.13, "Nb 4d": 0.79, "Mn 3d": 0.52}}, "ground_state": {"method": "r²SCAN", "program": "our DFT code", "energy_above_hull_meV_per_atom": 68, "magnetic_order": "antiferromagnetic"}, "notes_on_the_results": {"notes": ["Within 1.5 eV of the Fermi level the density of states, per eV and atom and averaged over about 0.1 eV, is highest (1.69) at the upper end of that range. Within 1.5 eV of the Fermi level it is lowest (0.79) at +1.10 eV.", "The remaining notes are on the crystal's structure and ground state.", "DFT often gives a metal weak moments that the real one lacks, so this one's may not be real.", "In its magnetic order, a distortion strains the crystal by up to 0.5%, which is averaged out in the structure that is given."]}, "run_times": {"this_property": ["Our DFT code, r²SCAN single point with density of states (14 atoms, 245 k-points, 1,404-point k-mesh for the density of states, spin-polarised): 3.1 min on 16 vCPUs (AMD EPYC)."]}}